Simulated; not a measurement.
{"series": "The resistance of the (41-54) twin boundary in hcp conductors", "what_changes": "the conductor, and with it any crystal structure and the boundary's lowest form, such as which element lies on its plane", "about": "These values are gathered from the members' own records, and the series may have further members that aren't given here. A pair of members is compared in the methods that have both. The methods disagree on it if two put it in opposite orders, each by more than any stated margin, and it's otherwise too close to tell if one is within that margin. Signs are counted likewise. A percentage is null where the mean size is within the margin. Agreement between methods doesn't show that they're right.", "quantities": [{"quantity": "the specific resistance at 300 K, in fΩ m²", "methods_and_checks": [{"for": ["Co (hcp)"], "about": "The resistance leaves out the perfect crystals' ballistic one. In a magnet each spin's resistance is found alone, and the two are combined in parallel. This method missed its lab check. As a share of what measured polycrystals show for each boundary crossed, which is itself uncertain by up to twofold, the median resistance of clean coincidence boundaries was about 90% in Al, 20% in Cu and 20% in Ni. Against less certain measurements it was about 50% in Au and 80% in Mo. Aluminium's coherent twin resisted 9 times as much as in its one measurement, in each of two programs. Earlier studies by this method missed too, as real boundaries in bulk metals resisted more than the calculated ones."}, {"for": ["Ru (hcp)"], "about": "Landauer transmission from plane-wave DFT, in r²SCAN, PBEsol and LAK (the meta-GGA of Lebeda, Aschebrock and Kümmel), across one flat, ordered boundary that r²SCAN relaxed from potentials' proposals. The resistance leaves out the perfect crystals' ballistic one. This method missed its lab check. As a share of what measured polycrystals show for each boundary crossed, which is itself uncertain by up to twofold, the median resistance of clean coincidence boundaries was about 90% in Al, 20% in Cu and 20% in Ni. Against less certain measurements it was about 50% in Au and 80% in Mo. Aluminium's coherent twin resisted 9 times as much as in its one measurement, in each of two programs. Earlier studies by this method missed too, as real boundaries in bulk metals resisted more than the calculated ones."}], "members": [{"member": "Co (hcp)"}, {"member": "Ru (hcp)", "r²SCAN": 0.624, "PBEsol": 0.623, "LAK": 0.632}]}]}